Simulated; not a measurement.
{"formula": "La3Zn2Ge", "space_group": "P-3m1", "property": "orbital make-up of the electronic states", "method": {"name": "r²SCAN, with Löwdin's projections of the states", "program": "our DFT code", "known_error": "In our tests on 61 crystals, our DFT code and VASP agreed within 0.05 eV on a centre and 1 point on a share nine times in ten, but another choice of orbitals often changes a share by 10 to 60% of itself, and typically moves a centre by 0.1 eV, or by 0.3 for an early metal's d and 0.7 for a metal's p."}, "notes": ["Our DFT code projects the states on free atoms' orbitals, made orthogonal by Löwdin's method, and our own script averages over energy, so counts and shares are approximate.", "A shell's centre is the mean energy of the middle 80% of its filled states, over all its element's atoms, and its marks are the means around their 10% and 90% points. Its count includes its share of the bonds, so a formally empty shell has one too.", "In our tests against measurement (in arXiv:1505.05245 and arXiv:2007.11150), r²SCAN put the d states of Zn and Cd 1.6 to 3.2 eV too high.", "Energies are from the Fermi level, and states are counted down to −12 eV, or −17 for La 5d, Zn 3d, Ge 4s and Ge 4p. A shell may have gaps between its marks, so its centre is a mean and needn't be a level. Weight in a distant band can pull a mark far out, and the centre too.", "Densities of states are of both spins, and are converged to about 5%, except beside narrow peaks and in dips. Those at the Fermi level are averaged over about 0.1 eV, so beside a steep edge they take in its tail.", "The rest of the states lies in shells that aren't named, such as most elements' outer s, or in no orbital, as between the atoms. Most metals' empty p shells aren't projected on, so their neighbours' counts and shares take in part of that weight.", "The d shell of La is wide enough to take in part of the neighbours' states, so its weight in the filled states and at the Fermi level can be too high.", "The f shell of La is empty in the free atom, so its count is mixed in from other states, and its weight in the filled states and at the Fermi level depends much on the projection."], "structure": {"cell": {"a": 5.299, "c": 6.542}, "sites": [["La", "1a", 0, 0, 0], ["La", "2d", "1/3", "2/3", 0.3464], ["Zn", "2d", "1/3", "2/3", 0.8698], ["Ge", "1b", 0, 0, 0.5]], "relaxed_in": "r²SCAN", "starting_structure": "a calculated one from the Alexandria database"}, "values": {"filled_shells": {"La 5d": {"electrons_per_atom": 2.4, "centre_eV": -1.69, "lower_mark_eV": -5.2, "upper_mark_eV": -0.2}, "La 4f": {"electrons_per_atom": 0.2, "centre_eV": -1.02, "lower_mark_eV": -3.7, "upper_mark_eV": -0.1}, "Zn 3d": {"electrons_per_atom": 9.9, "centre_eV": -7.16, "lower_mark_eV": -7.2, "upper_mark_eV": -7.1}, "Ge 4s": {"electrons_per_atom": 1.4, "centre_eV": -7.99, "lower_mark_eV": -8.2, "upper_mark_eV": -6.6}, "Ge 4p": {"electrons_per_atom": 2.9, "centre_eV": -1.74, "lower_mark_eV": -2.9, "upper_mark_eV": -0.7}}, "states_at_the_fermi_level_per_eV_per_atom": 0.96, "mean_states_per_eV_per_atom_in_ranges_from_the_fermi_level": {"−1.5 to 0 eV": 0.68, "−0.3 to 0 eV": 1.03, "0 to 0.3 eV": 0.73, "0 to 1.5 eV": 0.97}, "shares_at_the_fermi_level_percent": {"La 5d": 66, "Ge 4p": 7, "La 4f": 7, "the rest": 18}, "states_at_the_fermi_level_per_eV_per_atom_of_its_element": {"La 5d": 1.27, "La 4f": 0.14, "Zn 3d": 0.012, "Ge 4s": 0.027, "Ge 4p": 0.43}}, "ground_state": {"method": "r²SCAN", "program": "our DFT code", "energy_above_hull_meV_per_atom": 78, "magnetic_order": "none"}, "notes_on_the_results": {"notes": ["Within 1.5 eV of the Fermi level the density of states, per eV and atom and averaged over about 0.1 eV, is highest (1.70) at +1.10 eV. Within 1.5 eV of the Fermi level it is lowest (0.39) at −1.25 eV."]}, "run_times": {"this_property": ["Our DFT code, r²SCAN single point with density of states (6 atoms, 384 k-points, 1,960-point k-mesh for the density of states): 12 s on 16 vCPUs (AMD EPYC)."]}}